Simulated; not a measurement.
{"formula": "AgIn2SbTe2", "space_group": "I-4m2", "property": "Bader charges", "method": {"name": "r²SCAN+rVV10, with Bader's analysis of the density", "program": "our DFT code", "known_error": "In our tests on over 100 crystals, our DFT code's and VASP's mean charges of an element differed by 0.01 e in the median, and by about 0.3 e at most, in perchlorates, where our DFT code's match a calculation with all the electrons."}, "notes": ["A Bader charge is not an oxidation state: in a salt it's usually smaller, and in an alloy it also counts how the atoms share the space.", "Our own script averages the atoms' charges, and gives any maximum of the density on a bond between two like atoms of a non-metal or metalloid to those atoms.", "The values leave out spin–orbit coupling.", "The remaining notes are on the crystal's structure and ground state.", "r²SCAN+rVV10 puts Cu's and Ag's filled d levels too high, so such a compound's gap is typically 0.6 to 1.1 eV too narrow, and can close.", "With spin–orbit coupling a gap in r²SCAN+rVV10 is usually too narrow, so it needn't be nearer the real one than the gap without."], "values": {"mean_charges_e": {"Ag": 0.13, "In": 0.69, "Sb": -0.51, "Te": -0.5}, "mean_basin_volumes_Å3": {"Ag": 25.5, "In": 26.2, "Sb": 41.2, "Te": 42.1}}, "structure": {"cell": {"a": 4.563, "c": 19.538}, "sites": [["Ag", "2a", 0, 0, 0], ["In", "4e", 0, 0, 0.3338], ["Sb", "2c", 0, 0.5, 0.25], ["Te", "4f", 0, 0.5, 0.5804]], "relaxed_in": "r²SCAN+rVV10", "starting_structure": "a calculated one, made by putting other elements into a structure from the Materials Project or the Crystallography Open Database and relaxing it with the learned potential PET-OMat"}, "ground_state": {"method": "r²SCAN+rVV10", "program": "our DFT code", "energy_above_hull_meV_per_atom": 17, "magnetic_order": "none"}, "run_times": {"this_property": ["Our DFT code, r²SCAN+rVV10 single point with Bader charges (6 atoms, 243 k-points): 12 s on 4 vCPUs (AMD EPYC)."]}}